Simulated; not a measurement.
{"formula": "Ni3Au5", "space_group": "Cmmm", "property": "electric field gradients and quadrupole couplings", "method": {"name": "r²SCAN", "program": "our DFT code", "known_error": "These runs use our DFT code's usual PAW data, as the ground state did."}, "notes": ["The gradients are for atoms at rest. Vzz is the tensor's principal value of largest size. A coupling is the size of eQVzz/h, for the isotope's tabulated quadrupole moment Q (Stone, IAEA, INDC(NDS)-0833, 2021). A site's number counts its element's sites in the structure's order.", "Spin–orbit coupling is left out, which can move the gradients at and beside Au. In our tests it moved some heavy elements' by next to nothing, and Bi's in Bi₂Se₃ by over half.", "The gradients are those of the magnetic state, whose order, uneven filling of the orbitals or slight distortion can give a site a gradient or an asymmetry that the structure's symmetry forbids. Where it makes a site's atoms differ, the largest is given. An NQR line leaves out the hyperfine field of that order, which would split it.", "The remaining notes are on the crystal's structure and ground state.", "r²SCAN can give a metal moments that are too large, or that the real one lacks, and can choose the wrong order."], "caution": "Some of these results are doubtful; see the notes after them.", "structure": {"cell": {"a": 7.452, "b": 8.089, "c": 3.984}, "sites": [["Ni", "2a", 0, 0, 0], ["Ni", "4j", 0, 0.2536, 0.5], ["Au", "2b", 0.5, 0, 0], ["Au", "4e", 0.25, 0.25, 0], ["Au", "4h", 0.2266, 0, 0.5]], "relaxed_in": "r²SCAN", "starting_structure": "a guess, made by putting other elements into a known structure and scaling its cell"}, "values": {"sites": {"Ni1": {"Vzz_1e21_V_per_m2": -6.45, "asymmetry": 0.24, "isotope": "61Ni", "quadrupole_coupling_size_MHz": 25.2, "highest_NQR_line_MHz": 12.7}, "Ni2": {"Vzz_1e21_V_per_m2": -7.21, "asymmetry": 0.09, "isotope": "61Ni", "quadrupole_coupling_size_MHz": 28.2, "highest_NQR_line_MHz": 14.1}, "Au1": {"Vzz_1e21_V_per_m2": 6.54, "asymmetry": 0.29, "Vzz_axis": "along c", "isotope": "197Au", "quadrupole_coupling_size_MHz": 86.6, "highest_NQR_line_MHz": 43.9}, "Au2": {"Vzz_1e21_V_per_m2": -3.79, "asymmetry": 0.34, "Vzz_axis": "at 75° to its shortest bond (to Ni)", "isotope": "197Au", "quadrupole_coupling_size_MHz": 50.1, "highest_NQR_line_MHz": 25.6}, "Au3": {"Vzz_1e21_V_per_m2": 2.04, "asymmetry": 0.6, "Vzz_axis": "along a", "isotope": "197Au", "quadrupole_coupling_size_MHz": 27.0, "highest_NQR_line_MHz": 14.3}}}, "ground_state": {"method": "r²SCAN", "program": "our DFT code", "energy_above_hull_meV_per_atom": 129, "magnetic_order": "antiferromagnetic", "kind_of_order_is_decided_in_this_method": false}, "notes_on_the_results": {"notes": ["By Löwdin's projections in our DFT code, Au1's d orbitals hold 9.74 electrons, and dxy + dx²−y² − (dxz + dyz)/2 − dz² is −0.02, with z along the axis of Vzz; Au2's d orbitals hold 9.72 electrons, and dxy + dx²−y² − (dxz + dyz)/2 − dz² is +0.01, with z along the axis of Vzz; Au3's d orbitals hold 9.72 electrons, and dxy + dx²−y² − (dxz + dyz)/2 − dz² is −0.01, with z along the axis of Vzz. These counts move charge from anions to cations, so they compare only between sites with like neighbours, and to about 0.03 electron. A positive imbalance makes Vzz more positive, but uneven p orbitals, which aren't counted, often outweigh it.", "The gradient at Au1, Au2 and Au3 is less sure than the known error says. Those of linear gold(I) were 11 to 38% too small, and those of square-planar gold(III) up to 1.9 mm/s off, most of all where the measured one is near zero.", "The gradient at Ni1 and Ni2 is less sure than the known error says. In our repeats of gradients over 0.3 × 10²¹ V/m² that passed our other checks, our DFT code's and VASP's sizes differed by over a quarter at 17 of 48 sites of Ni, against 4% of the sites of most other elements.", "At Ni1 and Ni2, a coarser mesh of k-points may change the gradient by up to a quarter, or by 0.04 × 10²¹ V/m² where it is small.", "The remaining notes are on the crystal's structure and ground state.", "In its magnetic order, a distortion strains the crystal by up to 1.0% and shifts atoms by up to 0.01 Å, which is averaged out in the structure that is given."]}, "run_times": {"this_property": ["Our DFT code, r²SCAN single point with electric field gradients (16 atoms, 768 k-points, spin-polarised): 4.0 min on 16 vCPUs (Intel Xeon).", "Our DFT code, r²SCAN single point with electric field gradients on a coarser k-mesh as a check (16 atoms, 405 k-points, spin-polarised): 71 s on 16 vCPUs (Intel Xeon).", "Our DFT code, r²SCAN single point (16 atoms, 400 k-points, spin-polarised): 99 s on 16 vCPUs (AMD EPYC).", "Together these used 1.8 vCPU-hours."]}}